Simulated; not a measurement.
{"what": "The passage of one Na atom through monolayer 1H-TaS₂ with one S vacancy in the upper face.", "series": ["Metals through monolayer 1H-TaS₂ with one S vacancy in the upper face (the metal changes)", "Na through openings in monolayer 1H-TaS₂ (the opening changes)", "Na through sheets with one chalcogen vacancy in the upper face (the sheet changes)"], "method": "Plane-wave PAW DFT in our DFT code, with a smooth cutoff about 330 eV, Gaussian smearing of 0.1 eV, a dipole correction and a search for lower electronic states at each minimum and top. Structures, and every value that names no other method, are from rev-vdW-DF2 on a shifted 2×2 k-mesh, at its own lattice constant. The values of r²SCAN+rVV10, RPBE are single points at those structures, and not their own minima or saddles. RPBE has no dispersion. In our tests r²SCAN+rVV10 made cells of this sheet magnetic with no guest, which is probably false and makes that method's values noisy. Each value under energies includes the change that rev-vdW-DF2 gave on a shifted 4×4 k-mesh. The periodic cell is neutral, with one guest, and the sheet free-standing, with no substrate, metal film or field. Energies are static, with no zero-point or thermal terms, and with collinear spin and no spin–orbit coupling.", "search": "The learned potential PET-MAD-S 1.6 proposed the structures: it dropped the atom on up to ten spots of each face (or of one, where they're alike) and put it at 16 random places in the sheet, all within 2.5 Å of the defect's middle, and relaxed 14 ways through, of which 2 had their minima relaxed in DFT. The minima and tops given here were then relaxed in rev-vdW-DF2, with every atom free and the cell fixed, the tops by a climbing elastic band. The atom was also dropped into the widest channel in rev-vdW-DF2 itself. The path is the lowest over all those hops, which may be joined through copies by symmetry. Hops that looked far lower than the highest weren't climbed. No path was tried on which the atom stays behind in place of one of the sheet's, so a lower route may exist. The landings and the path were chosen on the coarser k-mesh. In choosing the deepest minimum, one more within 0.15 eV of the lowest was also compared on the finer one.", "lab_check": "The barriers are unchecked, as we found no measured one for a metal's passage through a known opening. Against related measurements, mostly on supported sheets or bulk crystals, r²SCAN+rVV10 missed two of our marks. Taking a top under the free atom's energy plus 0.3 eV as passable, it gave 4 of 5 reported outcomes (3 of them inferred with DFT's help), but not the only one that was blocked, Au at bilayer silica. For K on graphene it gave a binding 46% (0.46 eV) stronger, and a height just over 7% lower, than those on graphite, against marks of 25% and 7%. It met our marks on 6 bond lengths in graphene's holes (1.2% off on average; 4 are EXAFS fits of N-doped carbon powders) and on adatoms' sites and magnetism (5 of 6 right, but not Co's site).", "known_errors": "The search can miss a lower path or minimum. A second one, with other random starts and twice the effort, moved 5 of 58 random cases' barriers by over 0.1 eV: one down by 0.4 eV (53%), and four up by 8 to 14%. Another learned potential led DFT to a barrier over 0.1 eV lower in 2 of 27 (by 4 to 5%), and to such a deeper minimum in 1 of 28 (by 7% of its binding). Cells about twice as large moved 10 barriers by 0.05 eV on average (1.5% of their mean, but 45% of the smallest), and their binding energies by up to 7%, though the cases that depend most on the k-mesh weren't among them. In 4 cases VASP, on the same structures, differed by up to 0.02 eV in the barrier (at most 8%) and up to 0.13 eV in the binding energy (29% of that one).", "definitions": "A minimum counts if the guest has pulled none of the sheet's atoms from its place and lies within 3.3 Å of the defect's axis, or else only where no other was found. A landing is the lowest such one that an atom dropped from that side relaxed into, which can lie within the sheet, or at which the proposed paths stopped at over 2.1 Å from the middle on that side, if the way from there has the same top. A barrier is the path's top over that landing, so it leaves out the energy to get away again afterwards. The binding energy is the free atom's and the empty sheet's, less that of the deepest minimum that counts, which needn't lie on the path. A height is over the sheet's middle plane, as that lies about the atom. The solid metal is bcc Na.", "empty_sheet": {"cell": "Ta16S31", "unstrained_lattice_constant_A": 3.325, "faces_are_alike": false, "widest_straight_channel_radius_to_the_nuclei_A": 1.9, "cell_moment_muB": {"rev-vdW-DF2": 0.0, "r²SCAN+rVV10": 0.07, "RPBE": 0.0}, "work_function_of_the_upper_face_eV": 5.92, "about": "This is the lowest form that was found from starts near the plain cut. One whose atoms have hopped to other sites could be lower.", "largest_move_as_the_opening_relaxed_A": 0.66}, "free_atom_moment_muB": {"rev-vdW-DF2": 1.0, "r²SCAN+rVV10": 1.0, "RPBE": 1.0}, "energies": {"barrier_from_above_eV": {"rev-vdW-DF2": 4.64, "r²SCAN+rVV10": 4.71, "RPBE": 4.54}, "barrier_from_below_eV": {"rev-vdW-DF2": 4.74, "r²SCAN+rVV10": 4.88, "RPBE": 4.64}, "binding_energy_eV": {"rev-vdW-DF2": 2.56, "r²SCAN+rVV10": 2.82, "RPBE": 2.3}, "top_over_the_free_atom_eV": {"rev-vdW-DF2": 2.18, "r²SCAN+rVV10": 2.06, "RPBE": 2.35}, "deepest_minimum_over_the_solid_metal_eV": {"rev-vdW-DF2": -1.54}, "top_over_the_solid_metal_eV": {"rev-vdW-DF2": 3.2}, "deepest_minimum_over_an_adatom_on_the_perfect_sheet_eV": {"rev-vdW-DF2": 0.46, "r²SCAN+rVV10": 0.27, "RPBE": 0.4}, "top_over_an_adatom_on_the_perfect_sheet_eV": {"rev-vdW-DF2": 5.2, "r²SCAN+rVV10": 5.15, "RPBE": 5.04}}, "agreement": {"barrier_from_above": "The 3 functionals span 0.17 eV (4% of rev-vdW-DF2's value), and agree on the sign.", "binding_energy": "The 3 functionals span 0.52 eV (20% of rev-vdW-DF2's value), and agree on the sign.", "top_over_the_free_atom": "The 3 functionals span 0.29 eV (13% of rev-vdW-DF2's value), and agree on the sign."}, "rates": {"about": "log₁₀ of the passages a second of an atom at the upper landing, by Arrhenius's law with an assumed, and not calculated, attempt frequency of 10¹³ per second. It leaves out getting away on the far side, and the atom's leaving by easier ways.", "at_100_C": {"rev-vdW-DF2": -49.7, "r²SCAN+rVV10": -50.6, "RPBE": -48.3, "spread_in_decades": 2.3}, "at_400_C": {"rev-vdW-DF2": -21.7, "r²SCAN+rVV10": -22.3, "RPBE": -21.0, "spread_in_decades": 1.3}}, "landing_from_above": {"height_A": 3.03, "nearest_neighbours_A": {"S": [2.79, 2.79]}, "guest_hirshfeld_moment_muB": 0.0, "guest_bader_charge_e": 0.89, "largest_move_of_a_sheet_atom_A": 0.1, "cell_moment_muB": {"rev-vdW-DF2": 0.0, "r²SCAN+rVV10": 0.05, "RPBE": 0.0}, "work_function_of_the_upper_face_eV": 4.94}, "landing_from_below": {"height_A": -3.35, "nearest_neighbours_A": {"S": [2.74, 2.75, 2.86]}, "guest_hirshfeld_moment_muB": 0.0, "guest_bader_charge_e": 0.9, "largest_move_of_a_sheet_atom_A": 0.06, "cell_moment_muB": {"rev-vdW-DF2": 0.0, "r²SCAN+rVV10": 0.11, "RPBE": 0.0}, "work_function_of_the_upper_face_eV": 5.87}, "top_of_the_path": {"height_A": -0.63, "nearest_neighbours_A": {"S": [2.37, 2.48, 2.48, 2.59], "Ta": [3.02, 3.07, 3.26, 3.46]}, "guest_hirshfeld_moment_muB": 0.0, "guest_bader_charge_e": 0.78, "sheet_bonds_opened": ["S–Ta from 2.38 to 5.01 Å", "S–Ta from 2.42 to 4.40 Å", "S–Ta from 2.51 to 4.57 Å"], "sheet_bonds_made": ["S–Ta from 3.92 to 2.39 Å"], "largest_move_of_a_sheet_atom_A": 2.2, "cell_moment_muB": {"rev-vdW-DF2": 0.0, "r²SCAN+rVV10": 0.77, "RPBE": 0.0}, "work_function_of_the_upper_face_eV": 5.64, "energy_of_bending_the_sheet_alone_eV": 4.06}, "lower_minimum_away_from_the_opening": {"under_the_deepest_that_counts_eV": 0.19, "height_A": 3.52, "from_the_axis_A": 3.91, "nearest_neighbours_A": {"S": [2.69, 2.78, 2.78]}}, "path": {"about": "From above to below, in rev-vdW-DF2, without the finer mesh. Energies count from the landing from above, and the images' include the smearing's entropy.", "steps": [{"minimum_eV": 0.0, "height_A": 3.03, "nearest_neighbours_A": {"S": [2.79, 2.79]}}, {"hop": "climbed", "top_eV": 4.67, "images_height_A": [3.03, 3.01, 2.61, 1.23, -0.63, -2.77, -2.81, -3.32, -3.35], "images_eV": [0.01, 0.23, 1.56, 3.33, 4.67, 2.69, 1.22, 0.09, -0.1], "images_cell_moment_muB": [0, 0, 0, 0, 0, 0, 0, 0, 0]}, {"minimum_eV": -0.1, "height_A": -3.35, "nearest_neighbours_A": {"S": [2.74, 2.75, 2.86]}}], "crosses_this_far_from_the_axis_A": 1.7, "higher_paths_tops_eV": [4.71]}, "structures": {"about": "Cartesian positions in Å, from rev-vdW-DF2, of the guest and of 24 of the sheet's atoms about its way.", "cell": [[13.302, 0.0, 0.0], [-6.651, 11.52, 0.0], [0.0, 0.0, 17.0]], "empty": ["Ta -1.92 1.11 -0.05", "S 0.00 0.00 -0.91", "Ta -3.37 3.79 0.00", "S -1.64 2.89 1.57", "S -1.68 2.93 -1.62", "Ta 0.00 -2.22 -0.06", "S 1.67 -2.86 1.57", "S 1.70 -2.92 -1.63", "Ta 1.93 1.11 -0.06", "S 3.31 -0.02 1.57", "S 3.38 -0.01 -1.63", "Ta 0.00 3.83 -0.02", "S 1.64 2.88 1.57", "S 1.68 2.93 -1.63", "Ta 3.33 -1.92 -0.02", "Ta 3.36 3.80 0.00", "Ta -4.97 1.02 0.00", "S -3.32 -0.02 1.57", "S -3.37 -0.01 -1.62", "S -5.01 2.89 1.59", "S -5.02 2.90 -1.59", "Ta -3.32 -1.92 -0.02", "S -1.67 -2.86 1.57", "S -1.70 -2.92 -1.63"], "landing_from_above": ["Na 0.00 1.17 3.06", "Ta -1.90 1.10 -0.13", "S 0.00 -0.02 -1.00", "Ta -3.37 3.80 0.01", "S -1.63 2.87 1.55", "S -1.69 2.95 -1.64", "Ta 0.00 -2.21 -0.08", "S 1.67 -2.85 1.57", "S 1.70 -2.93 -1.63", "Ta 1.90 1.10 -0.13", "S 3.26 -0.02 1.56", "S 3.40 -0.02 -1.64", "Ta 0.00 3.85 -0.05", "S 1.63 2.87 1.55", "S 1.69 2.95 -1.64", "Ta 3.31 -1.92 -0.03", "Ta 3.37 3.80 0.01", "Ta -4.96 1.01 0.02", "S -3.26 -0.02 1.56", "S -3.40 -0.02 -1.64", "S -5.00 2.88 1.60", "S -5.02 2.89 -1.57", "Ta -3.31 -1.92 -0.02", "S -1.67 -2.85 1.57", "S -1.70 -2.93 -1.63"], "landing_from_below": ["Na 0.00 1.54 -3.28", "Ta -1.93 1.10 -0.01", "S 0.00 -0.01 -0.88", "Ta -3.37 3.80 -0.01", "S -1.65 2.90 1.57", "S -1.68 2.93 -1.62", "Ta 0.00 -2.23 -0.02", "S 1.69 -2.87 1.58", "S 1.69 -2.91 -1.62", "Ta 1.93 1.10 -0.01", "S 3.33 -0.03 1.59", "S 3.36 -0.01 -1.63", "Ta 0.00 3.86 -0.01", "S 1.65 2.90 1.57", "S 1.68 2.93 -1.62", "Ta 3.32 -1.92 -0.02", "Ta 3.37 3.80 -0.01", "Ta -4.96 1.01 -0.02", "S -3.33 -0.03 1.59", "S -3.36 -0.01 -1.63", "S -5.01 2.88 1.57", "S -5.01 2.89 -1.61", "Ta -3.32 -1.92 -0.02", "S -1.69 -2.87 1.58", "S -1.69 -2.91 -1.62"], "top_of_the_path": ["Na -1.24 1.20 -0.51", "Ta -3.48 1.09 1.51", "S 0.39 -0.30 -1.36", "Ta -3.26 4.00 -0.18", "S -1.78 2.72 1.52", "S -1.65 3.24 -1.86", "Ta 0.15 -2.29 -0.11", "S 1.81 -2.86 1.53", "S 1.78 -3.00 -1.70", "Ta 2.02 1.11 -0.49", "S 3.32 0.04 1.33", "S 3.56 -0.05 -1.88", "Ta -0.03 4.01 -0.21", "S 1.54 2.74 1.27", "S 1.67 3.03 -1.85", "Ta 3.42 -1.92 -0.13", "Ta 3.39 3.84 -0.12", "Ta -5.35 1.31 -0.62", "S -3.15 -0.73 2.82", "S -3.40 -0.04 -0.62", "S -5.02 2.92 1.35", "S -4.95 3.17 -1.94", "Ta -3.30 -2.12 0.63", "S -1.36 -3.00 1.76", "S -1.80 -2.82 -1.37"]}, "run_times": ["relaxation with rev-vdW-DF2 in our DFT code (3 atoms): 9 s on 8 vCPUs (AMD EPYC).", "starting structures, relaxed by the learned potential PET-MAD-S 1.6 (47 atoms): 53 s on 4 vCPUs (AMD EPYC).", "rev-vdW-DF2 relaxations in our DFT code, with searches for lower electronic states, 26 runs (47 to 48 atoms): 70 to 162 s each on 16 vCPUs (AMD EPYC, Intel Xeon).", "a search for resting places and paths, by the learned potential PET-MAD-S 1.6 (48 atoms): 886 s on 8 vCPUs (AMD EPYC).", "rev-vdW-DF2 climbing elastic band in our DFT code, with a search for lower electronic states at its top, 2 runs (48 atoms): 366 to 707 s each on 16 vCPUs (AMD EPYC, Intel Xeon).", "single points in our DFT code, with searches for lower electronic states, by rev-vdW-DF2, r²SCAN+rVV10, RPBE, 6 runs (1 to 48 atoms): 36 to 1,589 s each on 16 vCPUs (AMD EPYC, Intel Xeon, Intel Xeon 6975P-C).", "single points in our DFT code, with searches for lower electronic states, by rev-vdW-DF2 (47 atoms): 115 s on 16 vCPUs (AMD EPYC).", "rev-vdW-DF2 relaxation of the solid metal in our DFT code (1 atoms): 11 s on 8 vCPUs (AMD EPYC)."]}